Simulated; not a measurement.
{"formula": "C8H4F3N", "space_group": "P2_1/c", "property": "point defect", "of": {"defect": "H vacancy", "site": ["H", "4e", 0.0982, 0.1528, 0.894]}, "method": {"name": "HSE06 supercell at one k-point, with the atoms held where r²SCAN+rVV10 left them after a search in PBEsol, and corrected for its size", "program": "VASP 6.6.1, with our DFT code for the band gap and the permittivities, and pydefect 0.10.1 for the correction"}, "notes": ["Only the nearest neighbours are listed, so longer bonds may be left out.", "The remaining notes are on the crystal's structure and ground state.", "In a crystal of molecules, the gap in r²SCAN+rVV10 was typically 35 to 45% narrower than by G₀W₀ in our tests."], "caution": "Some of these results are doubtful; see the notes after them.", "values": {"host_band_gap_eV": 4.77, "stable_charges": [1, 0, -1], "transition_levels": [{"charges": "+1/0", "above_valence_band_eV": 2.49, "below_conduction_band_eV": 2.28}, {"charges": "0/-1", "above_valence_band_eV": 4.56, "below_conduction_band_eV": 0.21}]}, "structure": {"cell": {"a": 7.926, "b": 5.893, "c": 15.403, "beta": 109.05}, "sites": [["C", "4e", 0.1589, 0.2392, 0.071], ["C", "4e", 0.1654, 0.1869, 0.4162], ["C", "4e", 0.2034, 0.1166, 0.5075], ["C", "4e", 0.2115, 0.0487, 0.3549], ["C", "4e", 0.2838, 0.5937, 0.037], ["C", "4e", 0.2931, 0.6593, 0.8847], ["C", "4e", 0.3274, 0.7315, 0.9747], ["C", "4e", 0.3415, 0.6936, 0.317], ["H", "4e", 0.0982, 0.1528, 0.894], ["H", "4e", 0.1837, 0.1012, 0.2842], ["H", "4e", 0.3106, 0.6482, 0.1074], ["H", "4e", 0.3877, 0.6049, 0.4966], ["N", "4e", 0.1241, 0.1209, 0.1226], ["F", "4e", 0.1957, 0.6113, 0.2517], ["F", "4e", 0.4359, 0.6915, 0.7728], ["F", "4e", 0.4404, 0.5131, 0.3572]], "relaxed_in": "r²SCAN+rVV10", "starting_structure": "a measured one from the Crystallography Open Database"}, "ground_state": {"method": "r²SCAN+rVV10", "program": "our DFT code", "energy_above_hull_meV_per_atom": 314, "magnetic_order": "none"}, "notes_on_the_results": {"notes": ["Charges from +3 to −1 were calculated, in a supercell of 128 atoms whose images lie 9.9 Å apart. There, at one mean-value k-point, away from Γ, VASP relaxed eleven defect structures with PBEsol, and then, with r²SCAN+rVV10, the best at each charge that the defect held. A relaxation stops, often at its first step in the second functional, once it is predicted to gain under 4 meV more in the first or 8 meV in the second, and that gain is counted. One that runs out of steps may have up to 50 meV left. The size correction (after Kumagai and Oba) uses a static permittivity of 2.7 to 3.2 by axis. Of three sites it is on the one that is lowest at a charge of +1, by 3.16 and 3.27 eV in PBEsol. Its other charges were started only there, and on another site its levels may differ. Of the four sites that H has, only three were calculated.", "VASP then ran HSE06 on three of the defect's structures and on the perfect cell, with the atoms held. Those are the states that were stable in r²SCAN or might become so, and the hybrid hasn't tested any other charge. The valence-band top is the perfect cell's highest level, moved by r²SCAN's step from its k-point to the true top, and the gap of 4.8 eV is HSE06's by our DFT code.", "As the Fermi level rises through the gap, the defect's charge goes from +1 to 0, then −1. (+1/0) lies 2.49 eV above the valence-band top and 2.28 eV below the conduction-band bottom. (0/−1) lies 4.56 eV above the valence-band top and 0.21 eV below the conduction-band bottom.", "Counting from the valence-band top, the study from r²SCAN+rVV10's energies, in the same gap, has (+1/0) at 2.36 eV; (0/−1) at 4.42 eV.", "At a charge of +1, one N atom nearby moves 1.9 Å, into the empty site, and then has 2 C at 1.17 to 1.38 Å. At a charge of 0, with one unpaired electron and 63% of the atoms' spin on six C, one N atom nearby moves 1.9 Å, into the empty site, and then has 2 C at 1.19 to 1.35 Å. At a charge of −1, its nearest C (at first 1.08 Å away) moves by under 0.05 Å on average.", "In the study in r²SCAN, the last electron at a charge of −1 is bound hardly more deeply, if at all, than one that traps itself in the perfect crystal, which gains 0.37 eV with its self-interaction avoided. So it may belong or pass to the host, and that charge may not be stable. HSE06 often makes so wide a gap too narrow, by a few tenths of an eV or, in the widest, by over 2 eV, so levels may lie further from one edge or both than is given, and one just inside the true gap may be missed.", "The remaining notes are on the crystal's structure and ground state.", "Its volume ends 7% smaller than in the measured structure from which it began. The calculation leaves out thermal and zero-point expansion."], "on_the_method": {"known_error": "This sort of defect wasn't checked systematically, but donors' levels deeper than 0.1 eV were 0.3 eV from measured ones on average, and anion vacancies' 0.5 eV."}}, "run_times": {"this_property": ["Our DFT code, r²SCAN single point, 2 runs (64 atoms): 9 s (18 k-points) and 19 s (60 k-points) on 16 vCPUs (AMD EPYC).", "Our DFT code, r²SCAN single point with band energies, 4 runs (64 atoms): from 13 s (32 k-points, bands at 4 k-points) to 37 s (18 k-points, bands at 89 k-points) on 16 vCPUs (AMD EPYC), summing to 1.7 min.", "Our DFT code, HSE06 single point with band energies (64 atoms, 8 k-points, bands at 2 k-points): 3.9 min on 16 vCPUs (AMD EPYC).", "Our DFT code, r²SCAN DFPT Γ-point phonons, permittivity and Born charges with their ground state (64 atoms, 18 k-points, further k-points of its own for the field's response): 2.9 min on 16 vCPUs (AMD EPYC).", "pydefect, finite-size charge corrections, 12 runs: 2 to 4 s each on 4 vCPUs, summing to 32 s.", "Its runs, timed or not, include those on the perfect crystal, and the semilocal search for the defect's structures."]}}